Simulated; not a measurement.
{"formula": "K2LiVO4", "space_group": "C2/m", "property": "quasiparticle band gap", "method": {"name": "G₀W₀ from r²SCAN with the DFT code's correction for the incomplete basis, without phonons or spin–orbit coupling", "program": "The DFT code, with the basis correction from", "known_error": "In our tests on 28 compounds of Ti, V or Cr, G₀W₀ from r²SCAN with the basis correction and the self-energy's diagonal alone missed 9 measured band gaps by 0.3 eV on average (by 6% in the median) and by 0.9 at worst, and was too wide in 7 and too narrow in 2. It lay from 0.27 eV below to 2.61 eV above the 19 measured optical gaps, which excitons can lower, and differed from them by 32% in the median. Spin–orbit coupling was included in 24 of those tests."}, "notes": ["Excitons absorb light below this gap: by some tens of meV in a covalent semiconductor, by up to several tenths of an eV in an oxide, and by 1 to 4 eV where molecular ions or separate groups, such as NO₂⁻ or VO₄³⁻, hold them.", "Coordinates of k are in the reciprocal axes of the conventional cell."], "values": {"band_gap_eV": 6.75, "gap_type": "indirect, but nearly direct", "valence_top_at": "Γ", "conduction_bottom_at": "zone-boundary point k = (1, 0, 0)", "least_direct_gap_eV": 6.79, "least_direct_gap_at": "Γ", "numerical_error_eV": 0.25, "quasiparticle_weight_at_valence_top": 0.76, "quasiparticle_weight_at_conduction_bottom": 0.76, "gap_between_the_same_states_in_r²SCAN_eV": 4.39, "gap_between_the_same_states_with_bare_exchange_eV": 16.8}, "structure": {"cell": {"a": 8.368, "b": 7.68, "c": 7.479, "beta": 90.34}, "sites": [["K", "4g", 0, 0.2154, 0], ["K", "4i", 0.299, 0, 0.3245], ["Li", "4h", 0, 0.1765, 0.5], ["V", "4i", 0.2875, 0, 0.7444], ["O", "4i", 0.0975, 0, 0.6567], ["O", "4i", 0.279, 0, 0.9728], ["O", "8j", 0.1123, 0.3193, 0.3282]], "relaxed_in": "r²SCAN", "starting_structure": "a measured one from the Crystallography Open Database"}, "ground_state": {"method": "r²SCAN", "program": "dft", "energy_above_hull_meV_per_atom": 0, "band_gap_eV": 4.39, "magnetic_order": "none"}, "notes_on_the_results": {"notes": ["Other k-points, in another valley or along a flat band, lie so near an edge in energy that whether the gap is direct is too close to tell. Taken at face value, the valence band is 0.02 eV lower at a point near k = (0, 0.33, 0) than at Γ, and the conduction band is 0.01 eV higher at the zone-boundary point k = (1, 0, −0.5) than at the zone-boundary point k = (1, 0, 0).", "On 32 k-points, with the screening and the empty bands cut off at 100 eV, G₀W₀'s gap is an unconverged 7.13 eV between the final edge states. Extrapolating the mesh, from 8 and 32 points, changes that by 0.00 eV. The DFT code's own correction for the incomplete basis, taken from two further runs on that finer mesh, one without it and one with it and with the program's own choice of bands and screening cutoff, changes it by −0.38 eV. The numerical error is about ±0.25 eV, mostly from the basis. The basis's share of that error isn't measured for this crystal, but is taken as 40% of the correction, and at least 0.25 eV.", "The compact d levels of V converge very slowly with the basis in GW, so where they form a band edge, the gap rests on the DFT code's correction for that basis, and may be off by a few tenths of an eV. Its accuracy isn't established for V, where the error may be larger.", "As is usual, this G₀W₀ takes only the self-energy's diagonal, and linearises the quasiparticle equation. The weights Z are from the runs without the basis correction.", "The DFT code gives the quasiparticle levels and their correction for the basis, and our own scripts extrapolate them in k-points and interpolate them onto a denser mesh of k-points."]}, "run_times": {"this_property": ["G₀W₀@r²SCAN quasiparticle energies with their ground state (16 atoms, 8 k-points, 604 bands, 100 eV screening cutoff): 25 s on 4 vCPUs (Intel Xeon).", "G₀W₀@r²SCAN quasiparticle energies with their ground state (16 atoms, 32 k-points, 604 bands, 100 eV screening cutoff): 22 s on 16 vCPUs (AMD EPYC).", "r²SCAN single point with band energies (16 atoms, 36 k-points, bands at 6 k-points): 8 s on 4 vCPUs (Intel Xeon).", "G₀W₀@r²SCAN quasiparticle energies without the basis correction, with their ground state (16 atoms, 32 k-points, 604 bands, 100 eV screening cutoff): 1.8 min on 4 vCPUs (Intel Xeon).", "G₀W₀@r²SCAN quasiparticle energies with the basis correction, with their ground state (16 atoms, 32 k-points, 385 bands, 100 eV screening cutoff): 93 s on 4 vCPUs (Intel Xeon).", "Together these used 21 vCPU-minutes."]}}